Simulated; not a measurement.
{"molecule": "PdCpH", "what": "The cross section and rate for the ionisation of (cyclopentadienyl)hydridopalladium by electrons, with its polarisability, in the gas", "formula": "C5H6Pd", "ligands": {"Cp": "cyclopentadienyl"}, "about": "Each species is calculated as one molecule in vacuum, in its lowest form found. Molecules are chosen to fill series, and some have never been made.", "series": ["The ions of MCpH, in the gas", "The ions of PdHX, in the gas", "The ions of PdCpX, in the gas", "The ions of PdCp₂₋ₙHₙ, in the gas"], "method": {"structure": "The lowest form found of the neutral, a singlet, from starts that the learned potential OrbMol-v2 proposed. It was relaxed in ωB97X-D3(BJ), in PySCF.", "cross_section": "The binary-encounter-Bethe (BEB) model of Kim and Rudd (Phys. Rev. A 50, 3954), a formula with no fitted constant, on the binding and kinetic energies of Hartree–Fock orbitals from PySCF 2.15.1. Those are in def2-TZVP. The level with the largest share (95%) of the orbital that ωB97X-D3(BJ)'s ion lacks is moved to ωB97M-V's vertical ionisation energy, as is any that lies above that, and the others keep Hartree–Fock's energies, which are often too deep. The rates depend strongly on those levels, so they're rougher than the peak. It's the total over all the ions that a collision gives, but leaves out excitation followed by autoionisation. Orbitals of like energies are listed together. Atoms beyond Ne have that basis uncontracted, and SBKJC core potentials, after Huo and Kim (Chem. Phys. Lett. 319, 576). Ionisation from those cores is left out.", "on_G₀W₀'s_levels": "The same sum, on ωB97X-D3(BJ)'s orbitals in that basis, with their binding energies from PySCF's G₀W₀ (density-fitted, by analytic continuation), and with no level moved. Each estimates a band of the photoelectron spectrum, without spin–orbit coupling, though beyond about 20 eV a real band often breaks up into satellites. Levels that DFT puts deeper than 40 eV only keep DFT's energies, and are marked so. A level's make-up is Löwdin's, in the free atoms' orbitals.", "dipole_and_polarisability": "ωB97M-V without its VV10 term, in PySCF, with all electrons in x2c-TZVPPall and diffuse functions. The polarisability is the electronic part alone, from the dipole in small static fields."}, "checks_against_measurements": ["On 1 measured peak cross section of a transition metal's compound, BEB on Hartree–Fock's levels is off by 0.30 Å² (2.0%), but that is too few to judge. BEB on G₀W₀'s levels is off by 9.7%.", "The rates, and the cross sections away from the peak, aren't checked.", "On 23 measured first photoelectron bands of transition metals' compounds (mostly closed shells), G₀W₀ is off by a mean of 0.25 eV (2.6%) and at most 0.7 eV, which passes the limit of 5% that was set beforehand. Their deeper levels aren't checked.", "On 16 measured polarisabilities (of hydrides, halides, three metallocenes and OsO4), ωB97M-V is off by a mean of 0.31 Å³ (3.6%), which passes the limit of 6% that was set beforehand, as do its trends. It had no case like this one, so this counts as unchecked."], "vertical_ionisation_energy_eV": {"ωB97M-V": 7.66, "PBE0-D3(BJ)": 7.51, "r²SCAN-D4": 7.39, "B2GP-PLYP-D3(BJ)": 7.59, "CCSD(T)": 7.69}, "Hartree–Fock_orbitals_[binding_eV,kinetic_eV,electrons]": [[7.9, 38.8, 2, "moved to the ionisation energy"], [8.6, 31.0, 2], [11.8, 69.7, 2], [12.2, 78.5, 2], [12.7, 53.7, 2], [12.8, 75.6, 2], [13.2, 70.5, 2], [14.5, 36.4, 6], [15.4, 36.6, 4], [19.3, 26.9, 2], [20.2, 35.9, 4], [26.1, 41.4, 4], [31.8, 38.2, 2], [69.2, 70.4, 6], [108.5, 44.7, 2], [305.8, 435.9, 10]], "BEB_cross_section_Å²": {"8 eV": 0.0714, "10 eV": 0.81, "12 eV": 1.62, "15 eV": 3.25, "20 eV": 6.63, "30 eV": 11.6, "50 eV": 15.7, "70 eV": 16.6, "100 eV": 16.3, "200 eV": 13.2, "500 eV": 7.89, "1000 eV": 4.83}, "its_peak": {"eV": 76, "Å²": 16.7}, "BEB_rate_coefficient_for_Maxwellian_electrons_m³_per_s": {"kT = 2 eV": {"value": 9.1e-16, "with_the_methods'_highest_and_lowest_ionisation_energies": [9e-16, 1e-15]}, "kT = 3 eV": {"value": 5.3e-15, "with_the_methods'_highest_and_lowest_ionisation_energies": [5.2e-15, 5.6e-15]}, "kT = 5 eV": {"value": 2.7e-14, "with_the_methods'_highest_and_lowest_ionisation_energies": [2.7e-14, 2.8e-14]}, "kT = 10 eV": {"value": 1.2e-13, "with_the_methods'_highest_and_lowest_ionisation_energies": [1.2e-13, 1.3e-13]}}, "on_G₀W₀'s_levels": {"G₀W₀_levels_[binding_eV,kinetic_eV,electrons,make-up]": [[7.6, 49.9, 2, "71% C 2p, 28% Pd 4d"], [8.4, 39.8, 2, "49% C 2p, 26% Pd 4d"], [9.7, 76.6, 4, "87% Pd 4d"], [10.5, 64.0, 2, "67% Pd 4d, 31% C 2p"], [10.6, 71.6, 2, "82% Pd 4d"], [12.0, 48.3, 2, "42% Pd 4d, 30% H 1s"], [13.2, 36.8, 6, "70% C 2p"], [13.7, 31.8, 2, "79% C 2p"], [14.1, 35.9, 2, "68% C 2p, 26% H 1s"], [17.6, 27.0, 2, "55% C 2p, 29% H 1s"], [18.0, 36.8, 4, "48% C 2p, 26% C 2s"], [22.5, 42.2, 4, "55% C 2s, 29% C 2p"], [26.8, 38.8, 2, "63% C 2s, 24% C 2p"], [60.4, 70.8, 6, "99% Pd 4p", "DFT's"], [95.6, 45.4, 2, "98% Pd 4s", "DFT's"], [279.8, 435.4, 10, "99% C 1s", "DFT's"]], "BEB_cross_section_Å²": {"8 eV": 0.0804, "10 eV": 0.793, "12 eV": 2.02, "15 eV": 4.41, "20 eV": 8.5, "30 eV": 14.2, "50 eV": 18.7, "70 eV": 19.6, "100 eV": 19.1, "200 eV": 15.3, "500 eV": 9.07, "1000 eV": 5.53}, "its_peak": {"eV": 74, "Å²": 19.6}, "BEB_rate_coefficient_for_Maxwellian_electrons_m³_per_s": {"kT = 2 eV": 1.1e-15, "kT = 3 eV": 6.5e-15, "kT = 5 eV": 3.4e-14, "kT = 10 eV": 1.5e-13}, "agreement": "Its first level, at 7.56 eV, is 1% below ωB97M-V's vertical ionisation energy. Its peak is 17% above that on Hartree–Fock's levels, and its rate at kT = 3 eV is 24% above theirs."}, "in_ωB97M-V": {"dipole_moment_D": 1.18, "mean_polarisability_Å³": 13.7}, "atoms_in_ωB97X-D3(BJ)_Å": "Pd 0.000 0.000 0.000; C 1.595 1.334 0.277; C 1.146 1.256 1.662; C 1.466 -0.008 2.124; C 2.223 -0.705 1.099; C 2.373 0.131 0.007; H 1.616 2.234 -0.319; H 0.610 2.029 2.192; H 1.215 -0.413 3.094; H 2.621 -1.706 1.194; H 2.909 -0.077 -0.907; H -0.642 0.881 -1.076", "run_times": ["ωB97X-D3(BJ) relaxations of a neutral species, with its vibrations, and its single points in four functionals and with spin–orbit coupling, and its ions at that structure, its Hartree–Fock orbitals and its dipole in small fields, in PySCF (12 atoms): 878 s on 8 vCPUs (AMD EPYC).", "ωB97X-D3(BJ) single points of a neutral and its cation, with the neutral's Hartree–Fock orbitals and G0W0 levels, in PySCF (12 atoms): 76 s on 4 vCPUs (AMD EPYC)."]}